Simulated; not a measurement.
{"formula": "CdBeS2", "space_group": "Pna2_1", "property": "Raman spectrum", "method": {"name": "harmonic modes at Γ, from force constants, Born charges and Raman tensors by perturbation theory in r²SCAN, with Placzek's formula for a powder's areas at 532 nm and 300 K, off resonance", "program": "The DFT code, with our own scripts for the modes, their symmetries and their areas", "known_error": "In our tests on 40 insulators, half of 110 measured Raman lines were met within 1.4%, and nine in ten within 7%; the line of largest area was the one that is measured strongest in 8 of 10 crystals (whose spectra we took from memory), and no efficiency was set against a measured one."}, "notes": ["Strongest means of largest area. Widths aren't calculated, and a narrow line may stand taller.", "Only a few kinds of bond are examined in naming a mode's motion, so it may also stretch others.", "Stability away from Γ wasn't calculated.", "The remaining notes are on the crystal's structure and ground state.", "The gap in r²SCAN is typically 20 to 30% too narrow, by our tests."], "structure": {"cell": {"a": 6.443, "b": 7.657, "c": 6.196}, "sites": [["Cd", "4a", 0.0892, 0.1223, 0], ["Be", "4a", 0.0707, 0.6257, 0.0008], ["S", "4a", 0.0502, 0.596, 0.6592], ["S", "4a", 0.1111, 0.1543, 0.5927]], "relaxed_in": "r²SCAN", "starting_structure": "a calculated one from the Alexandria database"}, "values": {"lines_allowed_by_symmetry": 45, "strongest_line_cm-1": 297, "strongest_line_percent_of_area": 40, "strongest_line_efficiency_1e-9_per_cm_per_sr": 300, "total_efficiency_1e-9_per_cm_per_sr": 740, "lines": [{"frequency_cm-1": 60, "symmetry": "A1", "area_percent_of_strongest": 13, "kinetic_energy_and_motion": "Cd 86%"}, {"frequency_cm-1": 63, "symmetry": "A2", "area_percent_of_strongest": 3, "kinetic_energy_and_motion": "Cd 82%, S 17%"}, {"frequency_cm-1": 64, "symmetry": "B1", "area_percent_of_strongest": "<1", "kinetic_energy_and_motion": "Cd 79%, S 19%"}, {"frequency_cm-1": 75, "symmetry": "A1", "area_percent_of_strongest": 10, "kinetic_energy_and_motion": "Cd 84%"}, {"frequency_cm-1": 76, "symmetry": "A2", "area_percent_of_strongest": "<1", "kinetic_energy_and_motion": "Cd 88%"}, {"frequency_cm-1": 86, "symmetry": "B2", "area_percent_of_strongest": 1, "kinetic_energy_and_motion": "Cd 87%"}, {"frequency_cm-1": 89, "symmetry": "B1", "area_percent_of_strongest": 1, "kinetic_energy_and_motion": "Cd 86%"}, {"frequency_cm-1": 92, "symmetry": "B2", "area_percent_of_strongest": 2, "kinetic_energy_and_motion": "Cd 92%"}, {"frequency_cm-1": 94, "symmetry": "A2", "area_percent_of_strongest": 2, "kinetic_energy_and_motion": "Cd 89%"}, {"frequency_cm-1": 148, "symmetry": "B1", "area_percent_of_strongest": 6, "kinetic_energy_and_motion": "S 52%, Cd 34%"}, {"frequency_cm-1": 156, "symmetry": "A1", "area_percent_of_strongest": 11, "kinetic_energy_and_motion": "S 56%, Cd 31%"}, {"frequency_cm-1": 171, "symmetry": "B2", "area_percent_of_strongest": 5, "kinetic_energy_and_motion": "S 54%, Cd 35%"}, {"frequency_cm-1": 183, "symmetry": "A1", "area_percent_of_strongest": 6, "kinetic_energy_and_motion": "S 74%, Be 16%"}, {"frequency_cm-1": 196, "symmetry": "A2", "area_percent_of_strongest": "<1", "kinetic_energy_and_motion": "S 78%, Be 19%"}, {"frequency_cm-1": 219, "symmetry": "A2", "area_percent_of_strongest": 2, "kinetic_energy_and_motion": "S 76%, Cd 15%"}, {"frequency_cm-1": 224, "symmetry": "B1", "area_percent_of_strongest": "<1", "kinetic_energy_and_motion": "S 75%"}, {"frequency_cm-1": 253, "symmetry": "A2", "area_percent_of_strongest": "<1", "kinetic_energy_and_motion": "S 92%"}, {"frequency_cm-1": 256, "symmetry": "B2", "area_percent_of_strongest": "<1", "kinetic_energy_and_motion": "S 87%"}, {"frequency_cm-1": 261, "symmetry": "B1", "area_percent_of_strongest": "<1", "kinetic_energy_and_motion": "S 87%"}, {"frequency_cm-1": 261, "symmetry": "A1", "area_percent_of_strongest": 13, "kinetic_energy_and_motion": "S 88%"}, {"frequency_cm-1": 274, "symmetry": "B1", "area_percent_of_strongest": 3, "kinetic_energy_and_motion": "S 85%"}, {"frequency_cm-1": 274, "symmetry": "A1", "area_percent_of_strongest": 4, "kinetic_energy_and_motion": "S 85%"}, {"frequency_cm-1": 281, "symmetry": "B2", "area_percent_of_strongest": 1, "kinetic_energy_and_motion": "S 95%"}, {"frequency_cm-1": 292, "symmetry": "A2", "area_percent_of_strongest": "<1", "kinetic_energy_and_motion": "S 91%"}, {"frequency_cm-1": 297, "symmetry": "A1", "area_percent_of_strongest": 100, "kinetic_energy_and_motion": "S 97%"}, {"frequency_cm-1": 302, "symmetry": "A1", "area_percent_of_strongest": 29, "kinetic_energy_and_motion": "S 91%"}, {"frequency_cm-1": 302, "symmetry": "B1", "area_percent_of_strongest": 10, "kinetic_energy_and_motion": "S 92%"}, {"frequency_cm-1": 305, "symmetry": "A2", "area_percent_of_strongest": 1, "kinetic_energy_and_motion": "S 93%"}, {"frequency_cm-1": 307, "symmetry": "B2", "area_percent_of_strongest": 4, "kinetic_energy_and_motion": "S 88%"}, {"frequency_cm-1": 313, "symmetry": "B2", "area_percent_of_strongest": 1, "kinetic_energy_and_motion": "S 92%"}, {"frequency_cm-1": 317, "symmetry": "A2", "area_percent_of_strongest": 3, "kinetic_energy_and_motion": "S 92%"}, {"frequency_cm-1": 337, "symmetry": "B2", "area_percent_of_strongest": "<1", "kinetic_energy_and_motion": "S 99%"}, {"frequency_cm-1": 340, "symmetry": "B1", "area_percent_of_strongest": "<1", "kinetic_energy_and_motion": "S 97%"}, {"frequency_cm-1": 464, "symmetry": "B2", "area_percent_of_strongest": 1, "kinetic_energy_and_motion": "Be 85%; stretches Be–S"}, {"frequency_cm-1": 473, "symmetry": "B1", "area_percent_of_strongest": "<1", "kinetic_energy_and_motion": "Be 78%, S 22%; stretches Be–S"}, {"frequency_cm-1": 481, "symmetry": "A1", "area_percent_of_strongest": 1, "kinetic_energy_and_motion": "Be 83%, S 17%; stretches Be–S"}, {"frequency_cm-1": 493, "symmetry": "A1", "area_percent_of_strongest": "<1", "kinetic_energy_and_motion": "Be 81%, S 19%; stretches Be–S"}, {"frequency_cm-1": 496, "symmetry": "A2", "area_percent_of_strongest": "<1", "kinetic_energy_and_motion": "Be 89%; stretches Be–S"}, {"frequency_cm-1": 500, "symmetry": "B2", "area_percent_of_strongest": "<1", "kinetic_energy_and_motion": "Be 92%; stretches Be–S"}, {"frequency_cm-1": 501, "symmetry": "A2", "area_percent_of_strongest": "<1", "kinetic_energy_and_motion": "Be 80%, S 20%; stretches Be–S"}, {"frequency_cm-1": 509, "symmetry": "A1", "area_percent_of_strongest": 2, "kinetic_energy_and_motion": "Be 88%; stretches Be–S"}, {"frequency_cm-1": 509, "symmetry": "B1", "area_percent_of_strongest": 1, "kinetic_energy_and_motion": "Be 90%; stretches Be–S"}, {"frequency_cm-1": 537, "symmetry": "A2", "area_percent_of_strongest": 5, "kinetic_energy_and_motion": "Be 91%; stretches Be–S"}, {"frequency_cm-1": 540, "symmetry": "B2", "area_percent_of_strongest": "<1", "kinetic_energy_and_motion": "Be 90%; stretches Be–S"}, {"frequency_cm-1": 556, "symmetry": "B1", "area_percent_of_strongest": "<1", "kinetic_energy_and_motion": "Be 88%; stretches Be–S"}], "optical_modes_by_where_symmetry_allows_them": {"Raman": "12A2", "Raman and infrared": "11A1 + 11B1 + 11B2"}, "mean_electronic_permittivity": 5.31}, "ground_state": {"method": "r²SCAN", "program": "dft", "energy_above_hull_meV_per_atom": 31, "magnetic_order": "none"}, "notes_on_the_results": {"notes": ["In the vibration at 297 cm⁻¹, with the largest move of an atom taken as 0.1 Å, the first-order changes of length include +0.02 to +0.04 Å for Be–S (2.11 to 2.14 Å long, and changing most at 2.13) and −0.09 to −0.01 Å for Cd–S (2.53 to 2.55 Å long).", "For the three strongest lines, the sites with at least 15% of the kinetic energy are: S2 (72%) and S1 (25%) in the A1 line at 297 cm⁻¹; S1 (53%) and S2 (38%) in the A1 line at 302 cm⁻¹; Cd (86%) in the A1 line at 60 cm⁻¹. An element's sites are numbered in the structure's order.", "Polar modes are given at their transverse frequencies, with only the Raman area that is scattered within about 15 cm⁻¹ of those. Their longitudinal and oblique waves scatter at other frequencies, up to 589 cm⁻¹, and are left out of the lines, the total and the shares."]}, "run_times": {"this_property": ["r²SCAN DFPT Γ-point phonons, permittivity and Born charges with their ground state (16 atoms, 36 k-points, further k-points of its own for the field's response): 2.8 min on 4 vCPUs (Intel Xeon 6975P-C).", "r²SCAN DFPT Raman tensors and χ⁽²⁾ with their ground state (16 atoms, 18 k-points, 4×4×4 k-mesh for the density and further k-points of its own for the field's response): 10 s on one H100 GPU.", "Together these used 11 vCPU-minutes and 10 s of an H100."]}}